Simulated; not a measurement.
{"formula": "CaIn2S4", "space_group": "Imma", "property": "Bader charges", "method": {"name": "r²SCAN, with Bader's analysis of the density", "program": "our DFT code", "known_error": "In our tests on over 100 crystals, our DFT code's and VASP's mean charges of an element differed by 0.01 e in the median, and by about 0.3 e at most, in perchlorates, where our DFT code's match a calculation with all the electrons."}, "notes": ["Sites are numbered by element in the order of the structure's list, and are given only where an element's atoms differ by 0.05 e or more.", "A Bader charge is not an oxidation state: in a salt it's usually smaller, and in an alloy it also counts how the atoms share the space.", "Our own script averages the atoms' charges, and gives any maximum of the density on a bond between two like atoms of a non-metal or metalloid to those atoms."], "values": {"mean_charges_e": {"Ca": 1.51, "In": 1.43, "S": -1.09}, "charges_of_unlike_sites_e": {"In1": 1.46, "In2": 1.4, "S1": -1.13, "S2": -1.06}, "mean_basin_volumes_Å3": {"Ca": 12.7, "In": 17.7, "S": 30.4}}, "structure": {"cell": {"a": 7.75, "b": 7.957, "c": 10.994}, "sites": [["Ca", "4c", 0.25, 0.25, 0.25], ["In", "4a", 0, 0, 0], ["In", "4e", 0, 0.25, 0.6381], ["S", "8h", 0, 0.0064, 0.2368], ["S", "8i", 0.2342, 0.25, 0.997]], "relaxed_in": "r²SCAN", "starting_structure": "a calculated one from the Materials Project"}, "ground_state": {"method": "r²SCAN", "program": "our DFT code", "energy_above_hull_meV_per_atom": 45, "magnetic_order": "none"}, "notes_on_the_results": {"notes": ["The remaining notes are on the crystal's structure and ground state.", "At its size, the gap in r²SCAN is typically 20 to 40% too narrow, by our tests, and can be under half the real one."]}, "run_times": {"this_property": ["Our DFT code, r²SCAN single point with Bader charges (14 atoms, 5×5×5 k-mesh): 30 s on 4 vCPUs (Intel Xeon)."]}}